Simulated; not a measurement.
{"film": "Ru", "face": "Ru(0001)", "precursor": "Ru(Me-amd)2(CO)2", "co_reactants": ["O2"], "abbreviations": {"HMe-amd": "N,N'-dimethylacetamidine, C4H10N2", "Me-amd": "N,N'-dimethylacetamidinate, C4H9N2"}, "about": "A calculated cycle of thermal atomic layer deposition (ALD), in growth on one face of the film itself, so it says nothing of nucleation on another material. Its values are calculated, and use a measurement only where they say so. The precursor and the process may never have been tried, and volatility wasn't calculated. * marks an adsorbed species, (g) a gas and (s) a solid. Formulas show which atoms are joined, and no multiple bonds.", "caveat": "In rev-vdW-DF2's tests of this slab with Cl, CO and an adatom, a finer k-mesh than the energies' moved an energy of adsorption by up to 0.01 eV (0.5%), a wider cell (where the site was the same) by 0.01 eV (0.6%), and more held layers by 0.07 eV (3.3%), where the percentages are of those energies' mean size.", "series": ["Thermal ALD on Ru(0001) with O2, in which the metal's precursor changes", "Thermal ALD on Ru(0001) from Ru(Me-amd)2(CO)2, in which the co-reactant changes", "Thermal ALD from Ru(Me-amd)2(CO)2 and O2, in which the film or its face changes"], "conditions": "Ru(Me-amd)2(CO)2 at 10 Pa for 2 s, then O2 at 100 Pa for 10 s, each followed by 5 s in vacuum.", "method": {"slab": "The slab was cut from the crystal at rev-vdW-DF2's lattice (a = 2.711, c = 4.276 Å), and is 6.4 Å thick, with its lowest 50% of atoms held.", "dft": "Plane-wave PAW DFT in our DFT code. Each adsorbed fragment and each step was calculated alone on a slab about 11 to 14 Å wide. Learned potentials proposed poses and paths, and rev-vdW-DF2 gave the structures and the adsorbates' harmonic vibrations. r²SCAN+rVV10, optB88-vdW and RPBE are single points on those. optB88-vdW is close kin to rev-vdW-DF2, so their agreement shows little. RPBE has no dispersion, and can leave a molecule unbound on those structures, which acts as a false barrier to its landing, so its kinetics means little for bulky precursors.", "network": "The steps were listed by rule: the loss of each ligand, the scissions of small fragments, chosen transfers of H and of ligands, and the ways to volatile products. A step outside that list may be faster. A metal complex or silane that any of our cycles doses is taken only in the pose in which it lands, even where a step makes it on the face. Some have a form that is lower by 0.2 to about 2 eV, so such a step can be far too slow. A larger ligand breaks down only by the one or two routes that a rough search with the learned potential PET-MAD found easiest, and takes H in one order. That choice matters: for one Ru precursor, adding other cycles' carbon fragments cut the growth 7 to 600 times, and the precursor's own deposition thousands of times.", "rates": "Harmonic transition-state theory, on the adsorbates' own modes less a saddle's lowest, with those under 50 cm⁻¹ raised to that, and ideal gases with their full entropy. There's no tunnelling, and equivalent paths count once. Diffusion and a molecule's landing in its adsorbed state are assumed to have no barrier. An atom joins or leaves a solid, with no barrier, as a bare adatom. On a flat face a lone one usually lies well above the solid, so the last ligand may leave more easily at a real step or island. A metal atom can also do so with one of the face's O, as at a kink, and in a further run with one halogen. Either can give etching, which may or may not be real. Where DFT's layers of a compound film's own elements, or of Al or Zn, gather into islands, atoms also pass straight between those and the solids, which can speed etching as well as growth, though a step's values are a lone adatom's. Other atoms first have to leave theirs.", "simulation": "Our own mean-field rate equations, with 15 sites a nm² and nothing fitted to measurements, ran from the clean face for up to 100 cycles. Residues can go on building up for thousands, so even a growth that isn't marked as still changing may later fall, or stop. By-products never return, one with a metal, Si or B but no C or H leaves no faster than its vapour pressure in that functional allows (where it isn't also a reactant, and the calculated solids and 100 Pa of O2 can make it up; RPBE's is often many powers of ten above the others', and can give false etching), and the face keeps its structure. In a cycle, residues stay on top and block the face, and a solid that their chemical potentials favour is only noted. The precursor was also run by itself, on the steps that all its cycles on this face share, and once more with its metal's carbides, nitrides, oxides and phosphides free to grow and one atomic layer of the film within reach. Any carbon of its own can also become graphite, with no barrier, in a third such run, and in no other. In those three its own O, and its N except on a nitride, are crowded as its other fragments are. No other solid has a surface of its own, so the model can miss the growth of an oxide that ends a real window. The cycles ended sooner only where they repeated exactly, or were very slow to integrate. Any others are marked as still changing if their deposit varied by over 5% plus 0.005 atoms a nm² in the last 30, unless they swing. A swing's mean can depend on the time steps. Bare foreign adatoms that are under 1e-20 a site name no solid, unless the face also holds islands of them, or bare carbon chains.", "crowding": "A fragment's binding weakens as in DFT's layers of it, or of one with the same two or more atoms other than H, and steeply beyond the densest, which a small cell can make too sharp for a large ligand. Any other, and NH3, is raised by the layer's spreading pressure times its van der Waals footprint, and if it's volatile by at most its binding. Any attraction in DFT's layers is left out, unless single atoms gather into islands. A gas with a calculated vapour pressure counts as volatile above 1e-4 Pa, a sharp switch that can itself start or stop the growth. Only this cycle's own layers lend their curves, so another cycle on this face may crowd the same fragment differently. A molecule that may lie on top of the layer takes almost no room, so one that evaporates slowly can pile up past a layer. A metal complex's saddle is raised as its reactants are, and any other by the mean of its two sides. There are no hydrogen bonds between unlike species, so NH3 and H2O are hindered too much. In 5678 of our rev-vdW-DF2 calculations of a fragment or a saddle in a layer of another, made after this rule was chosen, the mean rise was 0.52 eV, and 0.80 eV by this rule, whose mean error was 0.50 eV (77% of the rises' mean size). 40% of those layers were of O, CO, Cl or F, and 75% on pure metals. A full layer can jam, since a step's products need their whole size in it, which can give a false lack of growth. Growth can be very sensitive to those sizes: making one residue 7% smaller cut one cycle's a hundredfold, and giving fragments that differ only in H their own sizes, in place of one, moved some onsets by over 200 K, in several functionals alike. The model also assumes that H crowds only H, that bare metal atoms crowd only each other, that a co-reactant's own O, N, halogen, Si, B, Al or Zn species crowd only each other (but for O beside a halide or oxide precursor), and that all the rest crowd each other. In DFT's layers those groups do crowd each other. The assumption stands in for a real layer's defects and for reactions on top of it, so the groups' amounts can add up to more than a real face holds. One further run has a single group. Where a layer was calculated in two cells, and its lone fragment binds more strongly in the wider one than in the narrower, that gain counts as part of the crowding here, also for the fragments that take its curve, and so isn't in the printed steps."}, "checks_against_measurements": ["This model missed our pass mark against published processes (70% of each outcome right, and temperatures within 50 K, better than guessing their median and 75% in order). So did an earlier version, whose cases guided its changes. It ran at its own doses, on flat faces, and is fitted to no case, but wasn't built blind to any. Growth counted, self-limited or not, at any temperature that the paper tried, unless one foreign solid stayed favoured. The figures are rev-vdW-DF2's. Its new cases are too few for a pass. Of 6 processes that grew the metal, it grew it in 3, but all of those are just old cases with one more dose. In 6 that grew an oxide or a nitride, it grew no metal, but nothing else either. For 7 precursors, its temperatures of decomposition were a mean 219 K from the published ones (42% of the absolute temperature; +162 K with its sign), or 120 K (23%; +40 K) if their carbon can become graphite, against 85 K for guessing their median. Many of the published ones are only upper bounds, and one is disputed. On the old cases, which are no test of the changes, it grew the metal in 19 of the 24 that did (RPBE in 4, and rev-vdW-DF2 in 2 if every adsorbate crowds every other), and wrongly in 3 of the 11 that didn't. It was off by 78 K (16%; +58 K) in 18 lowest reported temperatures of growth, against 47 K for guessing, and by 267 K (50%; +255 K) in 8 of decomposition, or 126 K (24%; +37 K) with graphite, against 86 K. Temperatures outside 50 to 650 °C count as those ends, and without graphite 9 of the 15 precursors didn't decompose below 650 °C. Most of the processes that grew the metal burn the ligands of Ru, Rh or Ir, and none confirms the model's growth from a chloride, or of a silicide or an aluminide.", "Against the tabulated enthalpies of 26 whole reactions of 12 precursors (halides, carbonyls and RuO₄), for each molecule of precursor, the mean absolute error was 1.57 eV (47% of the mean size) in rev-vdW-DF2, 1.59 (47%) in r²SCAN+rVV10, 1.94 (57%) in optB88-vdW and 1.76 (52%) in RPBE. Every one was too far uphill in every method, so the methods' spread doesn't show this error. VASP repeated three of them in all but RPBE, and was a further 0.05 to 0.36 eV uphill (2% to 13% of the error). In rev-vdW-DF2, 93 differences between them of over 0.3 eV (5.1 on average) were 15% off, and 95% had the right sign. So rev-vdW-DF2 missed our pass mark (0.5 eV and 15%). For 3 that burn two precursors' ligands, the mean absolute error was 5.53 eV (8.9% of the mean size) in rev-vdW-DF2, 4.46 (7.1%) in r²SCAN+rVV10, 5.67 (9.1%) in optB88-vdW and 4.88 (7.8%) in RPBE. So rev-vdW-DF2 missed our pass mark (the same).", "Against 15 barriers of small molecules on Ru, Rh, Ir and NiAl, derived from measurements (three are those of functionals that match molecular beams, one of them RPBE), the mean absolute error was 0.41 eV (46% of the mean size) in rev-vdW-DF2, 0.50 (55%) in r²SCAN+rVV10, 0.35 (39%) in optB88-vdW and 0.16 (18%) in RPBE. On average rev-vdW-DF2 put the 7 from the gas 0.56 eV (77%) too low, the 5 splittings on the surface 0.29 eV (31%) too low and the 3 recombinations 0.28 eV (22%) too high. In rev-vdW-DF2, 29 differences between them of over 0.2 eV (0.87 on average) were 58% off, and 86% had the right sign. So rev-vdW-DF2 missed our pass mark (0.2 eV and 25%, with differences under 50% off and 85% right in sign). RPBE met it. Trends between faces are barely tested. No measured case had a halogen, a precursor or a large ligand, or was on Mo or a silicide.", "Against 9 binding energies of H, O and small molecules on Ru, Rh and Ir, derived from measurements, the mean absolute error was 0.33 eV (29% of the mean size) in rev-vdW-DF2, 0.49 (43%) in r²SCAN+rVV10, 0.33 (29%) in optB88-vdW and 0.29 (25%) in RPBE. In rev-vdW-DF2, all of them were too strong. RPBE's error is mostly that of NH₃ and two alkanes, which it binds too weakly or not at all. In rev-vdW-DF2, 7 differences between them of over 0.2 eV (0.61 on average) were 25% off, and 100% had the right sign. So rev-vdW-DF2 missed our pass mark (0.2 eV and 25%, with differences under 50% off and 85% right in sign). Trends between faces are barely tested. No measured case had a halogen, a precursor or a large ligand, or was on Mo or a compound."], "this_network": {"fragments": 98, "steps": {"with a saddle": 184, "with no saddle on their lowest proposed path": 4, "with an estimated top": 1}, "layers": 17}, "how_steps_are_given": "Each functional's list is the reaction energy and the barrier (electronic, in eV), and log10 of the rate constant per second at 200, 300 and 400 °C. All are for the bare face, and count from reactants that lie apart, so crowding changes them. A rate is the constant times each reactant's coverage, and a landing's is for one site at its dose's pressure. The bonds and the prefactor are rev-vdW-DF2's, and the prefactor goes with the electronic barrier at 300 °C. The lists of fastest steps rank only scissions, chosen transfers and desorption, and not additions or most other reverse steps, which may be faster.", "cycle": {"simulation": "rev-vdW-DF2's at 325 °C", "outcome": "self-limited growth", "its last cycle's balance for each Ru atom, to two figures, without traces but with side reactions, which an endless supply of gas can make huge": "Ru(Me-amd)2(CO)2(g) + 3.9 O2(g) → Ru(s) + 3.8 CO2(g) + 4 HCN(g) + 2.2 CO(g) + 6.9 H2(g) + 0.082 H2O(g)", "route": "One closed route along that cycle's net flows, for one unit of Ru. Others run beside it, so its net reaction needn't be the balance.", "net": {"reaction": "Ru(Me-amd)2(CO)2(g) + 4 O2(g) → Ru(s) + 4 CO2(g) + 4 HCN(g) + 2 CO(g) + 7 H2(g)", "electronic energy, and free energy at 200, 300 and 400 °C with each gas at 1 bar, in eV": {"rev-vdW-DF2": [-6.27, -15.61, -17.2, -18.79], "r²SCAN+rVV10": [-5.01, -14.36, -15.94, -17.54], "optB88-vdW": [-6.62, -15.96, -17.55, -19.14], "RPBE": [-7.82, -17.16, -18.74, -20.34]}, "agreement": "The functionals agree on the sign at 300 °C, where they differ by up to 2.80 eV, or 16% of its mean size.", "by_other_methods": {"about": "Enthalpy at 298 K, partly from measurement. The gases and the solid's free atoms are in each method, in Gaussians, with rev-vdW-DF2's vibrations. The atoms condense by their elements' measured enthalpies of sublimation (CRC Handbook, 2000), and a compound forms from its elements in rev-vdW-DF2. It has no spin–orbit coupling, whose lowering of a heavy atom would put deposition further downhill. No rate or simulation uses it. Against the tabulated enthalpies of 12 reductions of gaseous halides and oxides by H₂, the mean absolute error was 0.46 eV (20% of the mean size) in ωB97M-V, 0.55 (23%) in ωB97M(2) and 0.35 (15%) in CCSD(T). So ωB97M-V missed our pass mark (0.5 eV and 15%). On the 26 reactions by which the slabs' methods were checked, the mean absolute error was 0.72 eV (21% of the mean size) in ωB97M-V, 0.85 (25%) in ωB97M(2) and 0.32 (9.4%) in CCSD(T). On the 3 that burn ligands, the mean absolute error was 1.68 eV (2.7% of the mean size) in ωB97M-V, 1.68 (2.7%) in ωB97M(2) and 0.32 (2.1%) in CCSD(T) (on the 1 that gave a value). No scored case had Rh or Ir.", "enthalpy_at_25_°C_eV": {"CCSD(T)": -10.31, "ωB97M-V": -9.86, "ωB97M(2)": -9.57}}}, "doses": [{"dose": "Ru(Me-amd)2(CO)2", "sum": "Ru(Me-amd)2(CO)2(g) → Ru(s) + 4 HCN(g) + 2 CO(g) + 7 H2(g) + 2 C2*", "steps": [{"step": "Ru(Me-amd)2(CO)2(g) → Ru(Me-amd)2(CO)2*", "rev-vdW-DF2": [-4.72, 0.0, 3.6, 3.6, 3.6], "r²SCAN+rVV10": [-5.53, 0.0, 3.6, 3.6, 3.6], "optB88-vdW": [-4.61, 0.0, 3.6, 3.6, 3.6], "RPBE": [-0.78, 0.0, 0.0, -1.4, -2.3]}, {"step": "Ru(Me-amd)2(CO)2* → Ru(Me-amd)(CO)2* + Me-amd*", "note": "Its top is the highest of several saddles.", "rev-vdW-DF2": [-0.67, 0.33, 10.3, 10.9, 11.4], "r²SCAN+rVV10": [-0.61, 0.4, 9.6, 10.3, 10.9], "optB88-vdW": [-0.58, 0.22, 11.4, 11.9, 12.2], "RPBE": [-0.78, 0.0, 13.0, 13.1, 13.1], "bonds_at_the_saddle": "Ru–N 2.71 Å", "log10_prefactor": 13.8}, {"step": "Ru(Me-amd)(CO)2* → Ru(Me-amd)(CO)* + CO*", "rev-vdW-DF2": [0.04, 0.51, 7.8, 8.8, 9.5], "r²SCAN+rVV10": [0.01, 0.49, 8.0, 9.0, 9.6], "optB88-vdW": [-0.08, 0.45, 8.4, 9.3, 9.9], "RPBE": [-0.53, 0.31, 9.9, 10.5, 10.9], "bonds_at_the_saddle": "Ru–O 2.88 Å", "log10_prefactor": 13.2}, {"step": "Ru(Me-amd)(CO)* → Ru(CO)* + Me-amd*", "rev-vdW-DF2": [0.25, 0.49, 8.0, 8.9, 9.6], "r²SCAN+rVV10": [0.22, 0.5, 7.9, 8.8, 9.4], "optB88-vdW": [0.31, 0.5, 8.0, 8.9, 9.5], "RPBE": [0.23, 0.44, 8.6, 9.4, 9.9], "bonds_at_the_saddle": "Ru–N 3.60 Å", "log10_prefactor": 13.2}, {"step": "Me-amd* → CH3NC(CH3)NCH2* + H*", "times": "2", "rev-vdW-DF2": [-0.42, 0.44, 10.0, 10.6, 11.1], "r²SCAN+rVV10": [-0.42, 0.48, 9.7, 10.3, 10.8], "optB88-vdW": [-0.33, 0.54, 9.0, 9.8, 10.4], "RPBE": [-0.32, 0.51, 9.3, 10.0, 10.5], "bonds_at_the_saddle": "C–H 1.50 Å", "log10_prefactor": 14.5}, {"step": "CH3NC(CH3)NCH2* → CH3NC(CH3)NCH* + H*", "times": "2", "rev-vdW-DF2": [-0.17, 0.47, 9.4, 10.0, 10.5], "r²SCAN+rVV10": [-0.23, 0.43, 9.7, 10.3, 10.8], "optB88-vdW": [-0.07, 0.56, 8.4, 9.2, 9.8], "RPBE": [-0.11, 0.51, 8.9, 9.7, 10.2], "bonds_at_the_saddle": "C–H 1.53 Å", "log10_prefactor": 14.1}, {"step": "CH3NC(CH3)NCH* → CH3NC(CH3)NC* + H*", "times": "2", "rev-vdW-DF2": [-0.12, 0.59, 8.0, 8.8, 9.5], "r²SCAN+rVV10": [-0.23, 0.51, 8.7, 9.5, 10.0], "optB88-vdW": [-0.08, 0.63, 7.4, 8.4, 9.1], "RPBE": [-0.24, 0.55, 8.4, 9.2, 9.7], "bonds_at_the_saddle": "C–H 1.45 Å", "log10_prefactor": 14.0}, {"step": "CH3NC(CH3)NC* → CH2NC(CH3)NC* + H*", "times": "2", "rev-vdW-DF2": [-0.36, 0.4, 10.1, 10.6, 10.9], "r²SCAN+rVV10": [-0.37, 0.43, 9.8, 10.3, 10.7], "optB88-vdW": [-0.26, 0.5, 9.0, 9.7, 10.2], "RPBE": [-0.19, 0.55, 8.5, 9.3, 9.8], "bonds_at_the_saddle": "C–H 1.55 Å", "log10_prefactor": 14.1}, {"step": "CH2NC(CH3)NC* → CHNC(CH3)NC* + H*", "times": "2", "rev-vdW-DF2": [-0.36, 0.27, 11.5, 11.8, 12.0], "r²SCAN+rVV10": [-0.37, 0.27, 11.5, 11.8, 12.0], "optB88-vdW": [-0.26, 0.36, 10.5, 10.9, 11.3], "RPBE": [-0.25, 0.36, 10.5, 11.0, 11.3], "bonds_at_the_saddle": "C–H 1.59 Å", "log10_prefactor": 14.1}, {"step": "CHNC(CH3)NC* → CNC(CH3)NC* + H*", "times": "2", "rev-vdW-DF2": [-0.25, 0.38, 10.2, 10.7, 11.0], "r²SCAN+rVV10": [-0.33, 0.17, 12.4, 12.5, 12.6], "optB88-vdW": [-0.22, 0.47, 9.2, 9.8, 10.3], "RPBE": [-0.37, 0.57, 8.1, 8.9, 9.6], "bonds_at_the_saddle": "C–H 1.50 Å", "log10_prefactor": 14.0}, {"step": "CNC(CH3)NC* → CNC(CH2)NC* + H*", "times": "2", "rev-vdW-DF2": [0.04, 0.83, 4.1, 5.4, 6.3], "r²SCAN+rVV10": [-0.16, 0.68, 5.8, 6.7, 7.5], "optB88-vdW": [0.24, 1.04, 2.0, 3.6, 4.8], "RPBE": [0.69, 1.44, -2.3, 0.1, 1.8], "bonds_at_the_saddle": "C–H 1.53 Å", "log10_prefactor": 12.7}, {"step": "CNC(CH2)NC* → CH2CNC* + CN*", "times": "2", "rev-vdW-DF2": [0.17, 1.08, 2.7, 4.6, 6.0], "r²SCAN+rVV10": [0.11, 1.14, 2.1, 4.1, 5.6], "optB88-vdW": [0.14, 1.07, 2.8, 4.7, 6.1], "RPBE": [0.07, 1.06, 2.9, 4.8, 6.2], "bonds_at_the_saddle": "N–C 2.01 Å", "log10_prefactor": 14.1}, {"step": "CH2CNC* → CH2C* + CN*", "times": "2", "rev-vdW-DF2": [-0.73, 0.45, 9.0, 9.8, 10.4], "r²SCAN+rVV10": [-0.88, 0.46, 8.9, 9.7, 10.3], "optB88-vdW": [-0.78, 0.44, 9.1, 9.9, 10.4], "RPBE": [-0.82, 0.43, 9.2, 10.0, 10.5], "bonds_at_the_saddle": "N–C 1.83 Å", "log10_prefactor": 13.8}, {"step": "Ru(CO)* → Ru* + CO*", "rev-vdW-DF2": [-0.19, 0.27, 10.0, 10.5, 10.9], "r²SCAN+rVV10": [-0.21, 0.27, 9.9, 10.5, 10.8], "optB88-vdW": [-0.22, 0.26, 10.1, 10.5, 10.9], "RPBE": [-0.22, 0.31, 9.6, 10.2, 10.6], "bonds_at_the_saddle": "Ru–C 2.84 Å", "log10_prefactor": 12.9}, {"step": "CH2C* → CHC* + H*", "times": "2", "rev-vdW-DF2": [-0.1, 0.81, 6.2, 7.5, 8.4], "r²SCAN+rVV10": [-0.18, 0.77, 6.6, 7.8, 8.7], "optB88-vdW": [0.03, 0.94, 4.8, 6.3, 7.4], "RPBE": [0.05, 0.93, 4.9, 6.4, 7.4], "bonds_at_the_saddle": "C–H 1.48 Å", "log10_prefactor": 14.6}, {"step": "CHC* → C2* + H*", "times": "2", "rev-vdW-DF2": [0.48, 1.31, 0.7, 2.9, 4.5], "r²SCAN+rVV10": [0.42, 1.31, 0.7, 2.9, 4.5], "optB88-vdW": [0.52, 1.35, 0.3, 2.6, 4.2], "RPBE": [0.55, 1.37, 0.0, 2.4, 4.0], "bonds_at_the_saddle": "C–H 1.60 Å", "log10_prefactor": 14.4}, {"step": "CN* + H* → HCN*", "times": "4", "rev-vdW-DF2": [0.1, 0.85, 4.3, 5.9, 7.0], "r²SCAN+rVV10": [0.2, 0.9, 3.7, 5.4, 6.6], "optB88-vdW": [0.11, 0.86, 4.2, 5.8, 6.9], "RPBE": [0.16, 0.84, 4.4, 6.0, 7.1], "bonds_at_the_saddle": "C–H 1.47 Å", "log10_prefactor": 13.4}, {"step": "HCN* → HCN(g)", "times": "4", "rev-vdW-DF2": [2.05, 2.05, -4.6, -0.9, 1.7], "r²SCAN+rVV10": [2.3, 2.3, -7.3, -3.1, -0.2], "optB88-vdW": [1.86, 1.86, -2.7, 0.7, 3.1], "RPBE": [1.21, 1.21, 4.3, 6.4, 8.0], "log10_prefactor": 17.1}, {"step": "CO* → CO(g)", "times": "2", "rev-vdW-DF2": [2.03, 2.03, -5.3, -1.7, 0.8], "r²SCAN+rVV10": [2.22, 2.22, -7.3, -3.4, -0.6], "optB88-vdW": [1.99, 1.99, -4.8, -1.3, 1.1], "RPBE": [1.65, 1.65, -1.2, 1.7, 3.7], "log10_prefactor": 16.2}, {"step": "2 H* → H2*, with no saddle by assumption", "times": "7", "note": "Many starts of H2* fell apart as they relaxed on the learned potential PET-MAD, so the simulation lets it split and rejoin with no saddle, beside any path that has one. DFT didn't test that.", "reaction_energy_eV": {"rev-vdW-DF2": 0.71, "r²SCAN+rVV10": 0.77, "optB88-vdW": 0.67, "RPBE": 0.66}}, {"step": "H2* → H2(g)", "times": "7", "rev-vdW-DF2": [0.52, 0.52, 9.1, 9.9, 10.5], "r²SCAN+rVV10": [0.69, 0.69, 7.3, 8.5, 9.3], "optB88-vdW": [0.44, 0.44, 9.9, 10.6, 11.1], "RPBE": [0.28, 0.28, 11.6, 12.0, 12.3], "log10_prefactor": 14.5}, {"step": "Ru* → Ru(s)", "reaction_energy_eV": {"rev-vdW-DF2": -1.34, "r²SCAN+rVV10": -1.37, "optB88-vdW": -1.26, "RPBE": -1.24}}]}, {"dose": "O2", "sum": "4 O2(g) + 2 C2* → 4 CO2(g)", "steps": [{"step": "O2(g) → O2*", "times": "4", "rev-vdW-DF2": [-1.0, 0.0, 5.2, 5.1, 5.1], "r²SCAN+rVV10": [-0.82, 0.0, 5.2, 5.1, 5.1], "optB88-vdW": [-1.02, 0.0, 5.2, 5.1, 5.1], "RPBE": [-0.36, 0.0, 5.2, 5.0, 4.7]}, {"step": "O2* → 2 O*, with no saddle by assumption", "times": "4", "note": "Many starts of O2* fell apart as they relaxed on the learned potential PET-MAD, so the simulation lets it split and rejoin with no saddle, beside any path that has one. DFT didn't test that.", "reaction_energy_eV": {"rev-vdW-DF2": -5.12, "r²SCAN+rVV10": -5.59, "optB88-vdW": -5.11, "RPBE": -4.73}}, {"step": "C2* + O* → CCO*", "times": "2", "rev-vdW-DF2": [0.15, 2.1, -9.1, -5.2, -2.5], "r²SCAN+rVV10": [0.38, 2.34, -11.6, -7.3, -4.2], "optB88-vdW": [0.06, 2.11, -9.2, -5.3, -2.5], "RPBE": [-0.3, 2.02, -8.3, -4.5, -1.9], "bonds_at_the_saddle": "C–O 1.78 Å", "log10_prefactor": 13.3}, {"step": "CCO* → CO* + C*", "times": "2", "rev-vdW-DF2": [-0.63, 0.38, 9.0, 9.6, 10.0], "r²SCAN+rVV10": [-0.81, 0.31, 9.7, 10.2, 10.6], "optB88-vdW": [-0.62, 0.43, 8.4, 9.2, 9.7], "RPBE": [-0.59, 0.44, 8.4, 9.1, 9.6], "bonds_at_the_saddle": "C–C 1.76 Å", "log10_prefactor": 13.0}, {"step": "C* + O* → CO*", "times": "2", "rev-vdW-DF2": [0.25, 2.28, -10.4, -6.1, -3.2], "r²SCAN+rVV10": [0.44, 2.51, -12.7, -8.1, -4.8], "optB88-vdW": [0.18, 2.3, -10.6, -6.3, -3.3], "RPBE": [-0.21, 2.21, -9.6, -5.5, -2.6], "bonds_at_the_saddle": "C–O 1.77 Å", "log10_prefactor": 13.9}, {"step": "CO* + O* → CO2*", "times": "4", "rev-vdW-DF2": [1.39, 1.67, -4.9, -1.8, 0.4], "r²SCAN+rVV10": [1.45, 1.85, -6.7, -3.3, -0.9], "optB88-vdW": [1.46, 1.68, -5.0, -1.9, 0.3], "RPBE": [1.5, 1.68, -4.9, -1.8, 0.3], "bonds_at_the_saddle": "O–C 1.69 Å", "log10_prefactor": 12.9}, {"step": "CO2* → CO2(g)", "times": "4", "rev-vdW-DF2": [0.5, 0.5, 10.9, 11.8, 12.4], "r²SCAN+rVV10": [0.74, 0.74, 8.3, 9.7, 10.6], "optB88-vdW": [0.45, 0.45, 11.4, 12.2, 12.8], "RPBE": [-0.37, 0.0, 13.0, 13.1, 13.1], "log10_prefactor": 16.2}]}]}, "competing_reactions": {"fastest_steps_of_each_reactant_and_ligand": {"Ru(Me-amd)2(CO)2*": [{"step": "Ru(Me-amd)2(CO)2* → Ru(Me-amd)(CO)2* + Me-amd*", "values": "as above"}, {"step": "Ru(Me-amd)2(CO)2* → Ru(Me-amd)2(CO)* + CO*", "rev-vdW-DF2": [-0.34, 0.25, 10.2, 10.6, 10.9], "r²SCAN+rVV10": [-0.25, 0.33, 9.3, 9.9, 10.3], "optB88-vdW": [-0.28, 0.25, 10.2, 10.6, 10.9], "RPBE": [-0.29, 0.36, 9.1, 9.7, 10.1], "bonds_at_the_saddle": "Ru–C 2.19 Å", "log10_prefactor": 12.8}, {"step": "Ru(Me-amd)2(CO)2* → Ru(CH3NC(CH3)NCH2)(Me-amd)(CO)2* + H*", "rev-vdW-DF2": [-0.48, 0.41, 9.9, 10.5, 10.9], "r²SCAN+rVV10": [-0.49, 0.45, 9.4, 10.1, 10.6], "optB88-vdW": [-0.4, 0.49, 9.0, 9.7, 10.3], "RPBE": [-0.42, 0.46, 9.3, 10.0, 10.5], "bonds_at_the_saddle": "C–H 1.45 Å", "log10_prefactor": 14.1}, {"step": "Ru(Me-amd)2(CO)2* → Ru(Me-amd)2(CO)2(g)", "rev-vdW-DF2": [4.72, 4.72, -25.3, -16.6, -10.4], "r²SCAN+rVV10": [5.53, 5.53, -33.9, -23.7, -16.5], "optB88-vdW": [4.61, 4.61, -24.2, -15.6, -9.6], "RPBE": [0.78, 0.78, 13.0, 13.1, 13.1], "log10_prefactor": 24.9}], "O2*": [{"step": "O2* → 2 O*", "note": "Its lowest proposed path had no saddle. Any further barrier is the height of a pose on that path over the lowest one.", "rev-vdW-DF2": [-5.12, 0.0, 13.0, 13.1, 13.1], "r²SCAN+rVV10": [-5.59, 0.0, 13.0, 13.1, 13.1], "optB88-vdW": [-5.11, 0.0, 13.0, 13.1, 13.1], "RPBE": [-4.73, 0.0, 13.0, 13.1, 13.1], "log10_prefactor": 13.1}, {"step": "O2* → O2(g)", "rev-vdW-DF2": [1.0, 1.0, 5.8, 7.5, 8.7], "r²SCAN+rVV10": [0.82, 0.82, 7.7, 9.1, 10.1], "optB88-vdW": [1.02, 1.02, 5.5, 7.3, 8.5], "RPBE": [0.36, 0.36, 12.6, 13.1, 13.1], "log10_prefactor": 16.3}], "Me-amd*": [{"step": "Me-amd* → CH3NC(CH3)NCH2* + H*", "values": "as above"}, {"step": "Me-amd* + O* → CH3NC(CH3)NCH2* + OH*", "rev-vdW-DF2": [0.31, 1.34, 0.3, 2.5, 4.1], "r²SCAN+rVV10": [0.38, 1.42, -0.6, 1.8, 3.5], "optB88-vdW": [0.36, 1.42, -0.6, 1.8, 3.5], "RPBE": [0.35, 1.41, -0.5, 1.9, 3.6], "bonds_at_the_saddle": "C–H 1.45 Å, H–O 1.26 Å", "log10_prefactor": 14.3}], "CO*": [{"step": "CO* → CO(g)", "values": "as above"}, {"step": "CO* → C* + O*", "rev-vdW-DF2": [-0.25, 2.03, -8.7, -5.1, -2.5], "r²SCAN+rVV10": [-0.44, 2.07, -9.1, -5.4, -2.8], "optB88-vdW": [-0.18, 2.13, -9.8, -5.9, -3.2], "RPBE": [0.21, 2.42, -12.9, -8.5, -5.4], "bonds_at_the_saddle": "C–O 1.77 Å", "log10_prefactor": 12.8}]}, "the_precursor_alone": {"about": "One dose and purge of the precursor on the clean face at 400 °C, in rev-vdW-DF2's simulation.", "gases_given_off_less_taken_up_per_nm2": {"H2(g)": 21, "HCN(g)": 12, "CO(g)": 6.1, "Ru(Me-amd)2(CO)2(g)": -3.0, "C2H2(g)": 0.016}, "left_on_each_nm2": {"C2*": 5.8, "C*": 0.15, "CHC*": 0.15, "CH*": 0.098}, "one_of_its_routes": "Ru(Me-amd)2(CO)2(g) → Ru(s) + 4 HCN(g) + 2 CO(g) + 7 H2(g) + 2 C2*", "steps": [{"step": "Ru(Me-amd)2(CO)2(g) → Ru(Me-amd)2(CO)2*", "values": "as above"}, {"step": "Ru(Me-amd)2(CO)2* → Ru(Me-amd)(CO)2* + Me-amd*", "values": "as above"}, {"step": "Ru(Me-amd)(CO)2* → Ru(Me-amd)(CO)* + CO*", "values": "as above"}, {"step": "Ru(Me-amd)(CO)* → Ru(CO)* + Me-amd*", "values": "as above"}, {"step": "Me-amd* → CH3NC(CH3)NCH2* + H*", "times": "2", "values": "as above"}, {"step": "CH3NC(CH3)NCH2* → CH3NC(CH3)NCH* + H*", "times": "2", "values": "as above"}, {"step": "CH3NC(CH3)NCH* → CH3NC(CH3)NC* + H*", "times": "2", "values": "as above"}, {"step": "CH3NC(CH3)NC* → CH2NC(CH3)NC* + H*", "times": "2", "values": "as above"}, {"step": "CH2NC(CH3)NC* → CHNC(CH3)NC* + H*", "times": "2", "values": "as above"}, {"step": "CHNC(CH3)NC* → CNC(CH3)NC* + H*", "times": "2", "values": "as above"}, {"step": "CNC(CH3)NC* → CNC(CH2)NC* + H*", "times": "2", "values": "as above"}, {"step": "CNC(CH2)NC* → CH2CNC* + CN*", "times": "2", "values": "as above"}, {"step": "CH2CNC* → CH2C* + CN*", "times": "2", "values": "as above"}, {"step": "Ru(CO)* → Ru* + CO*", "values": "as above"}, {"step": "CH2C* → CHC* + H*", "times": "2", "values": "as above"}, {"step": "CHC* → C2* + H*", "times": "2", "values": "as above"}, {"step": "CN* + H* → HCN*", "times": "4", "values": "as above"}, {"step": "HCN* → HCN(g)", "times": "4", "values": "as above"}, {"step": "CO* → CO(g)", "times": "2", "values": "as above"}, {"step": "2 H* → H2*, with no saddle by assumption", "times": "7", "values": "as above"}, {"step": "H2* → H2(g)", "times": "7", "values": "as above"}, {"step": "Ru* → Ru(s)", "values": "as above"}]}, "by_thermodynamics": {"about": "Each reactant's most favourable overall reaction by itself or with the film, whatever its rate, among the calculated solids and this network's gases, by rev-vdW-DF2's free energy at 300 °C.", "Ru(Me-amd)2(CO)2": {"reaction": "Ru(Me-amd)2(CO)2(g) → Ru(s) + 9/2 C(s) + CO2(g) + 2 N2(g) + 9/2 CH4(g)", "electronic energy, and free energy at 200, 300 and 400 °C with each gas at 1 bar, in eV": {"rev-vdW-DF2": [-3.36, -7.7, -8.5, -9.28], "r²SCAN+rVV10": [-3.4, -7.74, -8.54, -9.33], "optB88-vdW": [-3.38, -7.72, -8.52, -9.3], "RPBE": [-4.24, -8.58, -9.38, -10.17]}, "agreement": "The functionals agree on the sign at 300 °C, where they differ by up to 0.88 eV, or 10% of its mean size."}, "O2": {"reaction": "Ru(s) + O2(g) → RuO2(s)", "electronic energy, and free energy at 200, 300 and 400 °C with each gas at 1 bar, in eV": {"rev-vdW-DF2": [-3.52, -2.56, -2.37, -2.18], "r²SCAN+rVV10": [-3.73, -2.77, -2.58, -2.4], "optB88-vdW": [-3.79, -2.83, -2.64, -2.45], "RPBE": [-2.5, -1.54, -1.35, -1.16]}, "agreement": "The functionals agree on the sign at 300 °C, where they differ by up to 1.29 eV, or 58% of its mean size."}}, "decomposition_in_the_gas": {"method": "Single points in Gaussian bases in our DFT code, on PBE0-D3(BJ) structures, for the single steps that a search with the learned potential OrbMol-v2 found likeliest. Saddles have transition-state theory's rates, and bonds that break without one a ceiling, from rejoining at every collision. The rates are for 10 Pa of the vapour in 100 Pa of N2, and are forward ones alone, so less is lost where the products rejoin. Surfaces, chains and routes of several steps aren't counted, and can be far faster. Against 5 measured rates of silanes' and aluminium alkyls' eliminations at high pressure, the rates were off by a mean factor of 18.1 in ωB97M-V, 19.8 in PBE0-D3(BJ) and 86.0 in r²SCAN-D4. As free-energy barriers, in ωB97M-V, 8 differences between them of over 0.2 eV (0.68 on average) were 29% off, and 100% had the right sign. So ωB97M-V missed our pass mark (tenfold, with differences under 50% off and 85% right in sign). No transition metal's rate was checked, nor the slowing at low pressure. These rates aren't in the simulation.", "Ru(Me-amd)2(CO)2": {"fastest_at_400_°C": "Ru(Me-amd)2(CO)2 → Ru(Me-amd)2(CO) + CO", "log10 of a ceiling on the calculated channels' forward rate per second at 200, 300 and 400 °C": {"ωB97M-V": [0.5, 3.6, 5.7], "PBE0-D3(BJ)": [-1.7, 1.6, 4.0], "r²SCAN-D4": [-1.7, 2.1, 3.8], "ωB97M(2)": [-1.5, 2.0, 4.4], "CCSD(T)": [-0.5, 2.7, 5.0]}}, "O2": {"fastest_at_400_°C": "O2 → 2 O", "log10 of a ceiling on the calculated channels' forward rate per second at 200, 300 and 400 °C": {"ωB97M-V": [-48.3, -38.7, -32.0], "PBE0-D3(BJ)": [-49.1, -39.4, -32.5], "r²SCAN-D4": [-51.4, -41.2, -34.1], "ωB97M(2)": [-47.9, -38.4, -31.7], "CCSD(T)": [-45.8, -36.6, -30.2]}}}}, "simulated_growth": {"about": "Simulated every 25 °C. Growth is the metal's atoms a nm² in the last cycle, and counts from 0.15. It's unlimited, as in chemical vapour deposition, if it's over 30 or if a dose of the precursor by itself still deposits over a quarter as much after 200 to 1,900 s of it, on the shared steps, which lack any traps or routes that this cycle's add. That deposit may then still be changing, by tenfold or more. What one reactant deposits otherwise is named at about that share, and etching is a net loss of the metal. Such rates assume an endless supply of gas. Self-limited growth needn't be saturated, since the cycle may clear the residues that stop a reactant by itself. A window is where growth is self-limited, the metal's share of the deposit is within 9 at.% of the film's, the precursor doesn't go on depositing with its residues, and no foreign solid is named. One is named only if it's favoured at the end of every dose (in unlimited growth, of the precursor's), among the elements and the incomplete set of compounds, nearly all binary, that were calculated. The face also has to hold over one atom a nm² of each of its foreign elements, even if only in whole ligands, so a solid may be favoured within a window too. Of several, the one that gains most for each of its atoms is named, though another may be more stable. Where the cycles swing, and no solid passes that test in all of them, one that passes it in over half of them is named. Wherever growth passed those tests as self-limited, up to five cycles were also run with the precursor's dose 100 times as long, and likewise with that of any co-reactant with Al or Zn. The precursor's part of a deposit is its metal, and that co-reactant's is all the rest. Unless that part was then under 4.5 atoms a nm², or under 7.5 times the usual growth, whole runs followed with the dose 10 and 100 times as long, and one that swings gives its mean. A rise from one length to the next is steep if each usual dose's length adds over 0.15 atoms a nm², and over a quarter of the usual growth. Growth doesn't count as self-limited where that part passes 45 atoms a nm² (80 for the precursor on a metal, with a co-reactant of Si or B, or with one of Al or Zn where the precursor alone deposits under 0.15) with or after a steep rise, even if it then levels off. Where the hundredfold dose gave under 45, but over 13.5 and over 22.5 times the usual growth, a dose 1,000 times as long was run too, which counts only if its own rise is steep. All those runs start from the clean face, which a longer dose can poison sooner, so a rise can be missed. The amounts are given up to 400 °C, and not for the further runs. All four functionals put every checked deposition from a halide, a carbonyl or RuO4 too far uphill, by about half of its enthalpy's mean size, so a lack of growth, or etching, may be false even where they agree.", "doubt": "As the precursor lands, a ligand already lets go of much of its hold on the metal, so its binding includes that, and its first barriers aren't those of the whole molecule. Whether a search finds such a form is partly chance, and can make similar precursors' binding differ by over 2 eV. The precursor's carbon has no sink in the model's main runs, so any that stays shuts the face, and limits the growth by assumption. A lack of deposition by the precursor alone, or a window's upper end, is therefore no sign that it's stable. In the other limit, if its carbon can also become graphite with no barrier, which may be too easy, the precursor alone first goes on depositing at 175 °C in rev-vdW-DF2. Only bare C atoms and chains become graphite, so any other fragments can jam the face, and delay that by over 100 K. RuO2 leaves as fast as its vapour pressure in the model allows at 500 °C in RPBE. That rate is an upper bound, and the pressure can be several powers of ten off, so any etching, onset or end of growth there is unsure. Up to 400 °C the film is etched as RuO4 in only some functionals (350 to 400 °C in RPBE), so that may be their error. Whether rev-vdW-DF2 has a window rests on which adsorbates are assumed to crowd each other.", "rev-vdW-DF2": {"outcomes": {"50 to 175 °C": "no growth of Ru, with solid RuO2 favoured", "200 °C": "self-limited growth, with solid RuO2 favoured", "225 to 650 °C": "self-limited growth"}, "°C": [100, 150, 200, 250, 300, 350, 400], "Ru in a cycle": [0, 0, 0.86, 3.6, 4.3, 4.7, 5.2], "Ru from the precursor alone, with no sink for its carbon": [0, 0.017, 0, 0, 0, 0, 0], "Ru from the precursor alone, if its residues can form solids, and its carbon graphite, with no barrier": [0, 0.079, 0.54, 6.2, 36, 13, 52], "earlier_cycles_that_did_grow_where_the_last_doesn't,_if_ten_or_more": {"150 °C": 25, "175 °C": 13}, "C left in broken ligands by its first dose": [12, 14, 12, 13, 13, 12, 12], "at_175_°C_where_the_cycles_give_no_growth": {"left_on_each_nm2": {"O*": 16, "N*": 4.5, "RuO(Me-amd)*": 0.86}, "most_limiting_step": "The face is still slowly filling with C, N and O, of which the doses remove less than they bring."}}, "r²SCAN+rVV10": {"outcomes": {"50 to 150 °C": "no growth of Ru, with solid RuO2 favoured", "175 to 225 °C": "self-limited growth, with solid C favoured", "250 to 650 °C": "self-limited growth"}, "°C": [100, 150, 200, 250, 300, 350, 400], "Ru in a cycle": [0, 0, 0.89, 1.2, 3.8, 4.9, 5.2], "Ru from the precursor alone, with no sink for its carbon": [0, 0, 0.011, 0, 0, 0, 0], "Ru from the precursor alone, if its residues can form solids, and its carbon graphite, with no barrier": [0, 0, 0.25, 0.6, 3.6, 13, 56], "still_changing_in_the_last_cycle": "175 °C", "where_the_layer_swings_from_cycle_to_cycle_so_that_the_last_ones'_mean_is_given": "225 °C", "C left in broken ligands by its first dose": [12, 12, 15, 12, 13, 13, 12], "at_150_°C_where_the_cycles_give_no_growth": {"left_on_each_nm2": {"O*": 16, "CNC(CH2)NC*": 3.7, "H*": 0.72, "N*": 0.085}, "most_limiting_step": "CNC(CH2)NC* → CH2CNC* + CN*, in the dose and purge of O2. Its barrier on the bare face is 1.14 eV. Made ten times faster both ways, it raises the growth a few cycles later from 0.0016 to 0.013, the most of 29 tried that pile up no residue. Over the last 20 of 200 more cycles the mean growth is 0.013 with that haste, and 0.0015 without."}}, "optB88-vdW": {"outcomes": {"50 to 150 °C": "no growth of Ru, with solid RuO2 favoured", "175 °C": "self-limited growth, with solid C favoured", "200 °C": "self-limited growth, with solid RuO2 favoured", "225 to 650 °C": "self-limited growth"}, "°C": [100, 150, 200, 250, 300, 350, 400], "Ru in a cycle": [0, 0, 1.1, 3.5, 4.4, 4.8, 5.2], "Ru from the precursor alone, with no sink for its carbon": [0, 0.0065, 0, 0, 0, 0, 0], "Ru from the precursor alone, if its residues can form solids, and its carbon graphite, with no barrier": [0, 0.017, 0.71, 3.5, 60, 620, 3600], "C left in broken ligands by its first dose": [12, 15, 9.5, 13, 12, 12, 12], "at_150_°C_where_the_cycles_give_no_growth": {"left_on_each_nm2": {"O*": 16, "RuO(Me-amd)*": 1.9, "CNC(CH2)NC*": 0.068}, "most_limiting_step": "None was found within a few cycles, but making Ru(Me-amd)(CO)* → Ru(CO)* + Me-amd* ten times faster both ways helps later. Over the last 20 of 200 more cycles the mean growth is 0.0013 with that haste, and 0.00022 without. No other step was followed so long."}}, "RPBE": {"outcomes": {"50 to 325 °C": "no growth of Ru, with solid RuO2 favoured", "350 to 650 °C": "etching"}, "°C": [100, 150, 200, 250, 300, 350, 400], "Ru in a cycle": [0, 0, 0, 0, 0, -1.0, -1.1], "Ru from the precursor alone, with no sink for its carbon": [0, 0, 0, 0, 0, 0, 0], "Ru from the precursor alone, if its residues can form solids, and its carbon graphite, with no barrier": [0, 0, 0, 0, 0, 0, 0], "C left in broken ligands by its first dose": [3.2, 3.2, 2.6, 2.3, 1.2, 0.72, 0.45], "at_325_°C_where_the_cycles_give_no_growth": {"left_on_each_nm2": {"O*": 14, "N*": 1.6}}}, "rev-vdW-DF2, if every adsorbate crowds every other": {"50 to 200 °C": "no growth of Ru, with solid RuO2 favoured", "225 to 275 °C": "no growth of Ru, with solid C favoured", "300 °C": "no growth of Ru, with solid RuO2 favoured", "325 to 425 °C": "self-limited growth, with solid C favoured", "450 to 525 °C": "no growth of Ru, with solid RuO2 favoured", "550 to 650 °C": "etching"}}, "one_simulated_cycle": {"about": "Cycle 3 of rev-vdW-DF2's simulation at 325 °C, on each nm². Only the largest amounts are given.", "doses": [{"dose": "Ru(Me-amd)2(CO)2", "gases_given_off_less_taken_up": {"H2(g)": 30, "HCN(g)": 19, "CO(g)": 10, "CO2(g)": 5.4, "Ru(Me-amd)2(CO)2(g)": -4.6, "H2O(g)": 0.36}, "left_after_its_purge": {"O*": 3.5, "C2*": 3.3, "CHC*": 2.0, "CH*": 1.4, "C*": 0.12}}, {"dose": "O2", "gases_given_off_less_taken_up": {"O2(g)": -18, "CO2(g)": 12, "H2(g)": 1.7, "H2O(g)": 0.025}, "left_after_its_purge": {"O*": 16}}]}, "simulated_window_up_to_400_°C": {"rev-vdW-DF2": "225 to 400 °C", "r²SCAN+rVV10": "250 to 400 °C", "optB88-vdW": "225 to 400 °C", "RPBE": "none", "agreement": "The functionals disagree on whether there is one.", "rev-vdW-DF2, if every adsorbate crowds every other": "none", "what the precursor's own deposition leaves of each window if its carbon can also become graphite with no barrier": {"rev-vdW-DF2": "none", "r²SCAN+rVV10": "none", "optB88-vdW": "none"}, "caveat": "Within rev-vdW-DF2's window, a long dose of the precursor by itself favours solid C. It might go on decomposing on that solid, which the model can't show, so a real window may end far lower.", "solids_within_a_cycle": "At 325 °C rev-vdW-DF2 favours solid C after Ru(Me-amd)2(CO)2, by 1.00 eV an atom; and RuO2 after O2, by 0.66 eV an atom. The model keeps such atoms on top, for another dose to remove, so a real film may be less pure, or that solid.", "self-limited growth, without the window's other conditions": {"rev-vdW-DF2": "200 to 400 °C", "r²SCAN+rVV10": "175 to 400 °C", "optB88-vdW": "175 to 400 °C", "RPBE": "none"}}}